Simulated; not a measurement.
{"step": "Ta(N(CH3)2)5* → Ta(CH3NCH2)(N(CH3)2)4* + H*", "face": "TaSi₂(10-12)", "about": "Part of a network of reactions for the thermal atomic layer deposition of TaSi2 on itself. The slab was cut from the crystal at rev-vdW-DF2's lattice (a = 4.800, c = 6.586 Å), and is 7.6 Å thick, with its lowest 52% of atoms held and Si outermost. In rev-vdW-DF2 it had the lowest surface energy of 24 endings of 6 low-index faces that aren't polar, each in its smallest cell, at chemical potentials midway between those of the film's equilibria with its two neighbouring solids. In rev-vdW-DF2's tests of this slab with Cl, CO and an adatom, a finer k-mesh than the energies' moved an energy of adsorption by up to 0.009 eV (0.6%), a wider cell (where the site was the same) by 0.01 eV (0.7%), and more held layers by 0.06 eV (3.8%), where the percentages are of those energies' mean size.", "method": "Plane-wave PAW DFT in our DFT code. rev-vdW-DF2 made the structures and vibrations, from starts that learned potentials proposed, and r²SCAN+rVV10, optB88-vdW and RPBE are single points on those structures. optB88-vdW is close kin to rev-vdW-DF2, so their agreement shows little, and RPBE has no dispersion, so it binds large fragments too weakly. A star marks what is adsorbed. Each fragment is alone in its cell on a clean face, where a film that grows is crowded and rough. Energies are electronic, with no zero-point energy unless they say so. The slab is Ta36Si80, with its lowest 60 atoms held, in a cell of 2.04 nm² by 27.5 Å, with a dipole correction. Its k-mesh is 2×2 shifted for structures and 2×2 shifted for energies, which are extrapolated from a Gaussian smearing of 0.2 eV. Each energy had a search for lower electronic states. rev-vdW-DF2's also tested for a magnet, and the other methods have spin only where it found one. Wavenumbers are with the slab held still, so by the reduced mass the stretch of a bond to one of its atoms is too low, by up to about half where that atom is much the lighter. Reactants and products are each at their lowest found, and apart, from runs that aren't among those timed here. For a metal complex that any cycle doses, a whole silane, H2, O2, O3 and N2O, that is only among the forms in which it lands from the gas. Free molecules and solids were relaxed in rev-vdW-DF2 too, in cells and meshes of their own, and each method has one cutoff for them and the slab. Atoms count as bonded within 1.22 times the sum of their covalent radii plus 0.1 Å, and hollows of different stacking aren't told apart.", "search": "The learned potential PET-MAD began 18 scans and 40 guesses with the bonds half made, and refined the lowest, which it also tried at 24 other places. Another learned potential climbed from 32 copies of the lowest tops. DFT tried 3 of the lowest paths, and a lower one may exist. Moves between sites and conformers are taken to be faster than the step. One calculator jumped between all these structures, which is the likely cause of any warning on its trajectory's energy.", "known_errors": ["Against 15 barriers of small molecules on Ru, Rh, Ir and NiAl, derived from measurements (three are those of functionals that match molecular beams, one of them RPBE), the mean absolute error was 0.41 eV (46% of the mean size) in rev-vdW-DF2, 0.50 (55%) in r²SCAN+rVV10, 0.35 (39%) in optB88-vdW and 0.16 (18%) in RPBE. On average rev-vdW-DF2 put the 7 from the gas 0.56 eV (77%) too low, the 5 splittings on the surface 0.29 eV (31%) too low and the 3 recombinations 0.28 eV (22%) too high. In rev-vdW-DF2, 29 differences between them of over 0.2 eV (0.87 on average) were 58% off, and 86% had the right sign. So rev-vdW-DF2 missed our pass mark (0.2 eV and 25%, with differences under 50% off and 85% right in sign). RPBE met it. Trends between faces are barely tested. No measured case had a halogen, a precursor or a large ligand, or was on Mo or a silicide.", "In all 26 whole reactions that were checked against tabulated enthalpies (of metal halides, carbonyls and RuO₄), all four methods put the way from the gaseous precursor to the film too far uphill, by a mean 1.6 to 1.9 eV a molecule (47% to 57% of the mean size). Their spread doesn't show this error, and how it's shared among the steps is unknown.", "A random 162 steps were searched again on PET-MAD alone, about three times as hard and from another seed. In rev-vdW-DF2 its top was over 0.1 eV lower (about 14% of a typical barrier) in 24, and that much higher in 11. Only 10 of the lower ones were converged saddles that lead to the products, and those were at most 0.5 eV lower.", "As a test of the program alone, VASP made r²SCAN+rVV10 single points on the same structures for 1099 steps of smaller fragments without spin. Its barriers differed from our DFT code's by a mean 0.004 eV (0.6% of their mean size), and by at most 0.03."], "outcome": "The top is a saddle that was converged on DFT's forces, with a negative curvature along its mode. DFT relaxations from its two sides gave the structures before and after it. Those could stop at 0.05 eV/Å, so either may be a shelf and no true minimum.", "top_above_the_reactants_eV": {"rev-vdW-DF2": 0.41, "r²SCAN+rVV10": 0.34, "optB88-vdW": 0.45, "RPBE": 0.02, "range": "0.43 eV, 141% of their mean size (0.11 eV without RPBE)"}, "top_above_the_free_molecule_eV": {"rev-vdW-DF2": -0.58, "r²SCAN+rVV10": -0.68, "optB88-vdW": -0.74, "RPBE": 0.64, "range": "1.38 eV, 209% of their mean size (0.16 eV without RPBE)", "signs": "differ, but only by RPBE's"}, "reaction_energy_eV": {"rev-vdW-DF2": -0.48, "r²SCAN+rVV10": -0.76, "optB88-vdW": -0.3, "RPBE": 0.56, "range": "1.32 eV, 251% of their mean size (0.46 eV without RPBE)", "signs": "differ, but only by RPBE's"}, "rates": {"about": "By transition-state theory, at kT/h over the highest in free energy of the top and the two sides, with no tunnelling, diffusion or count of equivalent paths. Where two fragments meet, a constant is per site, and is to be multiplied by both coverages. The adsorbate's atoms vibrate harmonically on a rigid slab, with imaginary modes and those under 50 cm⁻¹ raised to that, which understates the entropy of what is loosely bound.", "°C": [200, 300, 400], "forward": {"rev-vdW-DF2_zero_point_change_to_the_top_eV": -0.13, "rev-vdW-DF2_prefactor_over_the_top_at_300_°C_per_s": "2.0e+13", "log10_rate_constant_per_s": {"rev-vdW-DF2": [10.2, 10.9, 11.3], "r²SCAN+rVV10": [11.0, 11.5, 11.8], "optB88-vdW": [9.8, 10.5, 11.0], "RPBE": [3.8, 4.8, 5.5], "range": [7.2, 6.7, 6.3], "range_without_RPBE": [1.2, 1.0, 0.8]}}, "backward": {"rev-vdW-DF2_zero_point_change_to_the_top_eV": -0.13, "rev-vdW-DF2_prefactor_over_the_top_at_300_°C_per_s": "4.6e+16", "log10_rate_constant_per_s": {"rev-vdW-DF2": [8.3, 10.0, 11.1], "r²SCAN+rVV10": [6.1, 8.1, 9.6], "optB88-vdW": [9.8, 11.2, 12.2], "RPBE": [13.0, 13.1, 13.1], "range": [6.9, 5.0, 3.5], "range_without_RPBE": [3.7, 3.1, 2.6]}}, "from_the_gas": {"about": "Of an ideal gas that is trapped at every collision, and then either leaves or takes this step, on 15 sites a nm².", "collisions_per_site_and_s_at_10_Pa": [4000.0, 3700.0, 3400.0], "log10_chance_per_collision": {"rev-vdW-DF2": [0.0, -0.1, -0.4], "r²SCAN+rVV10": [0.0, 0.0, -0.1], "optB88-vdW": [0.0, 0.0, 0.0], "RPBE": [-22.0, -19.6, -18.0], "range": [22.0, 19.6, 18.0], "range_without_RPBE": [0.0, 0.1, 0.4]}}}, "in_rev-vdW-DF2": {"apart": {"Ta(N(CH3)2)5*": "no bond to the slab", "Ta(CH3NCH2)(N(CH3)2)4*": "Ta to 1 Si; C to 1 Si; N to 1 Ta; N to 1 Si", "H*": "H to 1 Si and 1 Ta"}, "along_the_path": {"before": {"eV_against_the_top_on_the_structures_mesh": -0.41, "parting_C34–H37_Å": 1.11, "bonded": "no bond to the slab"}, "top": {"eV_against_the_top_on_the_structures_mesh": 0.0, "parting_C34–H37_Å": 1.61, "bonded": "H to 1 Si"}, "after": {"eV_against_the_top_on_the_structures_mesh": -0.06, "parting_C34–H37_Å": 2.33, "bonded": "H to 1 Si"}}, "at_the_top": {"bonds_to_the_slab_Å": {"H37–Si(s)": [1.61]}, "own_bonds_Å": {"Ta1–N6": 1.97, "C2–N6": 1.45, "N6–C7": 1.46, "Ta1–N15": 2.0, "C11–N15": 1.46, "N15–C16": 1.46, "Ta1–N24": 1.99, "C20–N24": 1.46, "N24–C25": 1.46, "Ta1–N33": 2.26, "C29–N33": 1.47, "N33–C34": 1.32, "Ta1–N42": 2.03, "C38–N42": 1.46, "N42–C43": 1.45}, "bader_charge_e": 0.09, "bader_charges_e": {"Ta1": 2.5, "C2": 0.31, "N6": -1.12, "C7": 0.34, "C11": 0.34, "N15": -1.15, "C16": 0.34, "C20": 0.33, "N24": -1.15, "C25": 0.33, "C29": 0.31, "N33": -1.19, "C34": 0.53, "C38": 0.33, "N42": -1.12, "C43": 0.35}, "work_function_eV": {"clean": 4.95, "with_it": 3.47}, "largest_move_of_a_slab_atom_Å": 0.09, "wavenumbers_cm-1": "242i 17 24 33 38 47 55 60 74 76 92 97 101 109 122 123 134 142 169 176 181 194 202 205 214 223 224 226 228 233 241 264 272 282 303 314 320 326 332 337 358 386 392 517 525 533 538 542 548 913 936 938 942 945 957 974 1033 1035 1038 1039 1052 1057 1062 1068 1073 1095 1106 1110 1114 1118 1126 1132 1136 1145 1208 1229 1236 1239 1243 1291 1382 1383 1385 1386 1388 1398 1406 1407 1410 1412 1417 1421 1422 1424 1425 1429 1431 1433 1437 1439 1439 1441 1443 1449 1454 1457 1458 1463 1559 2860 2868 2870 2870 2876 2879 2881 2884 2893 2906 2907 2908 2911 2916 2920 2925 2933 2934 2962 2968 2996 2998 3013 3015 3027 3028 3036 3044 3088", "structure_Å": "Ta1 0.00 0.00 4.59; C2 1.39 1.70 2.55; H3 1.75 2.72 2.77; H4 0.33 1.76 2.25; H5 1.96 1.31 1.68; N6 1.55 0.82 3.70; C7 2.94 0.69 4.12; H8 3.02 0.03 5.00; H9 3.55 0.26 3.30; H10 3.37 1.67 4.37; C11 0.95 -0.58 7.43; H12 0.25 -0.63 8.29; H13 1.84 -1.18 7.70; H14 1.26 0.46 7.29; N15 0.32 -1.11 6.22; C16 -0.13 -2.48 6.43; H17 -0.56 -2.89 5.51; H18 0.71 -3.13 6.74; H19 -0.89 -2.52 7.23; C20 -2.48 1.19 3.27; H21 -2.86 0.99 2.25; H22 -1.79 2.04 3.22; H23 -3.34 1.48 3.90; N24 -1.83 0.00 3.82; C25 -2.76 -1.12 3.92; H26 -2.28 -2.02 4.32; H27 -3.61 -0.85 4.58; H28 -3.19 -1.37 2.93; C29 1.65 -2.62 3.68; H30 2.45 -2.22 3.02; H31 1.55 -3.69 3.44; H32 1.97 -2.50 4.72; N33 0.40 -1.89 3.43; C34 -0.17 -2.20 2.29; H35 -1.12 -1.72 2.02; H36 0.04 -3.17 1.81; H37 0.63 -1.50 1.08; C38 -1.51 1.80 6.49; H39 -1.22 1.90 7.56; H40 -2.12 2.69 6.24; H41 -2.15 0.91 6.40; N42 -0.34 1.71 5.63; C43 0.46 2.92 5.74; H44 0.80 3.08 6.78; H45 -0.13 3.81 5.45; H46 1.34 2.87 5.10; Si(s) 1.20 -1.21 -0.40"}}, "notes": ["Ta(N(CH3)2)5* is taken as it lands from the gas, with no full bond from its Ta to the slab. A form with one may be much lower, and may be the one in which it lands on another face.", "Whatever has over nine atoms other than H is in a wider cell than the rest. Each energy is taken against its own cell's clean slab.", "In RPBE the reactant lies above the free molecule at this structure, so that method's rates here mean little.", "In RPBE the top lies below the reactants or the products, so the barrier is only the rise to the higher of those."], "run_times": ["a search for a fragment's poses with the learned potential PET-MAD (162 atoms): 2,637 s on 16 vCPUs (Intel Xeon).", "a search for a step's saddles with the learned potential PET-MAD (162 atoms): 2,915 s on 16 vCPUs (AMD EPYC).", "rev-vdW-DF2 search for a saddle and its ends in our DFT code, with the learned potential PET-MAD choosing the steps, 2 runs (162 atoms): 864 to 3,252 s each on 16 vCPUs (AMD EPYC).", "rev-vdW-DF2 relaxation of a slab in our DFT code (116 atoms): 125 s on 16 vCPUs (AMD EPYC).", "rev-vdW-DF2 single point on a slab in our DFT code, with a search for lower electronic states, 3 runs (116 to 162 atoms): 71 to 527 s each on 16 vCPUs (AMD EPYC).", "r²SCAN+rVV10 single point on a slab in our DFT code, with a search for lower electronic states, 2 runs (116 to 162 atoms): 283 to 460 s each on 16 vCPUs (AMD EPYC, Intel Xeon).", "optB88-vdW single point on a slab in our DFT code, with a search for lower electronic states, 2 runs (116 to 162 atoms): 76 to 124 s each on 16 vCPUs (Intel Xeon).", "RPBE single point on a slab in our DFT code, with a search for lower electronic states, 2 runs (116 to 162 atoms): 64 s each on 16 vCPUs (AMD EPYC).", "searches for saddles and their ends with a learned potential, and not DFT (162 atoms): 41 s on one shared H100.", "rev-vdW-DF2 force constants of an adsorbate by finite differences in our DFT code, 8 runs (162 atoms): 1,541 to 3,244 s each on 16 vCPUs (AMD EPYC, Intel Xeon)."]}